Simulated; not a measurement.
{"material": "amorphous La₂Si₂O₇ on 4H-SiC", "family": "amorphous insulators on GaN and silicon carbide", "design": {"channel": "4H-SiC", "host": "La", "guest": "Si", "share": 0.5, "nitrogen": 0}, "what": "one cell of amorphous La₂Si₂O₇", "formula": "La18O63Si18", "method": "Quenched from the melt with the learned potential PET-MAD, which also gave the vibrations, and relaxed with its cell in r²SCAN (our DFT code). The gap with vibrations is from one snapshot, so its difference from the gap at rest is noisy. A gap is at Γ. It passes over one filled level for every 20 anions, and up to as many empty ones that are spread over fewer than ten atoms. The optical permittivity is from r²SCAN in VASP.", "check_against_measurements": {"summary": "Barriers for holes were compared with 18 photoemission values from three groups, mostly of simple oxides on GaN. A change of insulator within one group's values was 0.63 eV off, against 1.03 eV for predicting no change, but among the metal oxides alone it was hardly better than predicting no change. Barriers for electrons failed the same check (1.6 eV off, no better than no change), and oxynitrides, the interface's own dipole and the other properties are unchecked.", "properties": {"barrier for holes": {"bar": "missed, with an error in a change of 0.63 eV, where 0.5 was allowed and predicting no change gives 1.03", "least_change_taken_as_resolved": "0.65 eV"}}, "failed": {"barrier for electrons": "an error in a change of 1.63 eV, against a bar of 0.50 and 1.60 for predicting no change"}}, "known_limit": "Against 12 measured cases on GaN and SiC, ten of this method's conduction edges were within about 0.8 eV, as often high as low. MgO's was about 3 eV too low, and that of an oxide of Al and Ti 1.5 eV too high. So a change in the barrier for electrons between insulators was no better than predicting none.", "caveats": ["By our own rule, a cell is partly crystallised if its cations' strongest Bragg peak is over half a perfect crystal's. Glassy ones have 0.15 to 0.4 of it, and some lie between.", "The hybrid's gaps of these glasses can miss those of real films by about 2 eV either way. Silica's is 9.9 eV against a measured 8.9 (Afanas'ev and Stesmans, 2000), and MgO's barriers on GaN are 2.3 eV for holes and 0.1 for electrons, against a measured 1.2 and 2.8 (Supardan and colleagues, 2019)."], "quench_ps": 13.8, "partly_crystallised": false, "density_g_cm3": 4.532, "optical_permittivity_zz": 3.188, "gap_ev": {"r2scan": 4.91, "hse06": 5.601, "dielectric_dependent_pbe0": 6.922, "dielectric_dependent_pbe0_with_vibrations": 7.218}, "cations": {"La": {"anions_around": 7.111, "median_bond_angstrom": 2.539}, "Si": {"anions_around": 4.0, "median_bond_angstrom": 1.628}}, "largest_force_left_ev_angstrom": 0.025, "structure_from_learned_potential": {"lattice_angstrom": [[11.364, 0.0, 0.0], [0.0, 11.364, 0.0], [0.0, 0.0, 11.364]], "sites_fractional": [["Si", 0.4625, 0.8201, 0.3604], ["Si", 0.1119, 0.7512, 0.4304], ["O", 0.1448, 0.8039, 0.5578], ["La", 0.8428, 0.559, 0.3301], ["La", 0.4825, 0.5298, 0.5033], ["O", 0.2958, 0.5919, 0.6138], ["Si", 0.4123, 0.0582, 0.8398], ["La", 0.0005, 0.7642, 0.1669], ["O", 0.473, 0.3328, 0.6183], ["O", 0.773, 0.9228, 0.4203], ["Si", 0.9697, 0.2772, 0.4106], ["O", 0.7041, 0.5191, 0.4904], ["O", 0.6065, 0.13, 0.6047], ["La", 0.6624, 0.937, 0.6337], ["O", 0.4281, 0.6921, 0.8147], ["O", 0.1724, 0.1276, 0.0203], ["O", 0.8686, 0.0814, 0.7242], ["Si", 0.2039, 0.7483, 0.9722], ["O", 0.9097, 0.0071, 0.9496], ["O", 0.1081, 0.4675, 0.8854], ["La", 0.7645, 0.0346, 0.2234], ["Si", 0.5578, 0.6563, 0.7591], ["O", 0.0487, 0.3488, 0.3165], ["O", 0.188, 0.7102, 0.8364], ["O", 0.959, 0.7555, 0.414], ["O", 0.9664, 0.9654, 0.2299], ["O", 0.3786, 0.1031, 0.2543], ["O", 0.6931, 0.3862, 0.9782], ["La", 0.9625, 0.3781, 0.7655], ["O", 0.4345, 0.1778, 0.4519], ["Si", 0.0185, 0.0443, 0.3354], ["O", 0.6043, 0.1257, 0.3046], ["La", 0.2708, 0.9847, 0.1334], ["O", 0.9229, 0.1548, 0.3448], ["La", 0.5977, 0.34, 0.2215], ["Si", 0.3548, 0.3526, 0.0414], ["Si", 0.4787, 0.0825, 0.3499], ["Si", 0.6475, 0.766, 0.1961], ["O", 0.0417, 0.903, 0.7872], ["La", 0.2501, 0.2742, 0.3414], ["O", 0.8518, 0.3584, 0.4349], ["O", 0.7862, 0.7356, 0.2035], ["Si", 0.2013, 0.1822, 0.8948], ["Si", 0.7378, 0.3847, 0.5219], ["La", 0.2844, 0.5099, 0.8131], ["Si", 0.8904, 0.8707, 0.4772], ["O", 0.2509, 0.4144, 0.4871], ["O", 0.4866, 0.9527, 0.4156], ["O", 0.4725, 0.2874, 0.0737], ["O", 0.8655, 0.8366, 0.6121], ["O", 0.9247, 0.7716, 0.9442], ["O", 0.6354, 0.8976, 0.1402], ["O", 0.4538, 0.9462, 0.7575], ["O", 0.5763, 0.6821, 0.1033], ["O", 0.2871, 0.2995, 0.9209], ["O", 0.5629, 0.7398, 0.6408], ["Si", 0.8105, 0.057, 0.8518], ["La", 0.775, 0.5828, 0.999], ["O", 0.0325, 0.2379, 0.5317], ["O", 0.1357, 0.6084, 0.4314], ["Si", 0.9937, 0.8938, 0.9189], ["O", 0.6277, 0.311, 0.4593], ["O", 0.9161, 0.3413, 0.9847], ["O", 0.1657, 0.6503, 0.0699], ["O", 0.2617, 0.3613, 0.1516], ["O", 0.9958, 0.9748, 0.4634], ["O", 0.4123, 0.0132, 0.976], ["O", 0.3764, 0.4902, 0.0019], ["O", 0.452, 0.4839, 0.3057], ["O", 0.2729, 0.089, 0.8058], ["O", 0.399, 0.7384, 0.4562], ["O", 0.3308, 0.791, 0.0159], ["O", 0.0825, 0.514, 0.6388], ["O", 0.7664, 0.1859, 0.9008], ["O", 0.5889, 0.7537, 0.3283], ["O", 0.7247, 0.4879, 0.203], ["O", 0.1534, 0.802, 0.3062], ["La", 0.6008, 0.3244, 0.7942], ["La", 0.3382, 0.7968, 0.6549], ["O", 0.9467, 0.57, 0.1492], ["O", 0.5465, 0.5195, 0.7255], ["O", 0.4914, 0.1708, 0.824], ["O", 0.7031, 0.9657, 0.8391], ["La", 0.3757, 0.6228, 0.172], ["O", 0.1496, 0.0888, 0.3194], ["La", 0.9847, 0.6962, 0.7342], ["La", 0.056, 0.0671, 0.6598], ["Si", 0.5338, 0.2318, 0.5421], ["La", 0.5344, 0.8449, 0.9539], ["O", 0.0931, 0.2151, 0.8078], ["O", 0.3946, 0.8293, 0.2375], ["O", 0.8761, 0.5538, 0.8166], ["O", 0.6542, 0.6919, 0.8575], ["La", 0.074, 0.4327, 0.0803], ["O", 0.1154, 0.8699, 0.003], ["O", 0.7651, 0.3507, 0.6547], ["Si", 0.1865, 0.5272, 0.5409], ["Si", 0.7891, 0.2834, 0.0074], ["O", 0.7647, 0.2215, 0.1317]]}, "structure_after_r2scan": {"lattice_angstrom": [[11.827, 0.169, 0.151], [0.169, 11.441, 0.151], [0.151, 0.151, 10.874]], "sites_fractional": [["Si", 0.4678, 0.8232, 0.3504], ["Si", 0.1262, 0.762, 0.4162], ["O", 0.1609, 0.815, 0.5439], ["La", 0.8445, 0.5469, 0.3385], ["La", 0.4868, 0.5287, 0.5092], ["O", 0.2912, 0.5926, 0.6116], ["Si", 0.4172, 0.0486, 0.8385], ["La", 0.9872, 0.7627, 0.1664], ["O", 0.5008, 0.3244, 0.6158], ["O", 0.7837, 0.9183, 0.4211], ["Si", 0.9699, 0.2779, 0.4093], ["O", 0.6943, 0.4998, 0.4948], ["O", 0.6032, 0.0977, 0.5842], ["La", 0.6596, 0.9126, 0.6318], ["O", 0.4148, 0.6941, 0.8262], ["O", 0.1764, 0.135, 0.0131], ["O", 0.9137, 0.1383, 0.7409], ["Si", 0.1896, 0.7505, 0.9752], ["O", 0.9099, 0.0121, 0.9525], ["O", 0.1007, 0.474, 0.8753], ["La", 0.7593, 0.038, 0.2262], ["Si", 0.5379, 0.6492, 0.7672], ["O", 0.033, 0.3582, 0.3066], ["O", 0.1855, 0.718, 0.8323], ["O", 0.9803, 0.7602, 0.4101], ["O", 0.9593, 0.9664, 0.2325], ["O", 0.3579, 0.1013, 0.2608], ["O", 0.7015, 0.3903, 0.9863], ["La", 0.9631, 0.3727, 0.758], ["O", 0.4423, 0.1867, 0.4451], ["Si", 0.0085, 0.0445, 0.3381], ["O", 0.584, 0.1197, 0.2754], ["La", 0.2524, 0.984, 0.1387], ["O", 0.9202, 0.159, 0.3501], ["La", 0.5962, 0.351, 0.2185], ["Si", 0.3493, 0.3612, 0.0511], ["Si", 0.468, 0.0839, 0.3414], ["Si", 0.6611, 0.7668, 0.2038], ["O", 0.0315, 0.9078, 0.775], ["La", 0.2367, 0.2598, 0.3579], ["O", 0.8628, 0.3555, 0.4661], ["O", 0.7923, 0.7298, 0.2227], ["Si", 0.2173, 0.1938, 0.8864], ["Si", 0.7346, 0.3679, 0.5337], ["La", 0.2796, 0.518, 0.821], ["Si", 0.8978, 0.8657, 0.4803], ["O", 0.2536, 0.4173, 0.4808], ["O", 0.4719, 0.953, 0.4131], ["O", 0.4757, 0.3122, 0.0599], ["O", 0.8645, 0.8113, 0.6127], ["O", 0.9225, 0.7762, 0.9459], ["O", 0.6532, 0.895, 0.1354], ["O", 0.455, 0.9338, 0.7577], ["O", 0.6005, 0.6799, 0.1119], ["O", 0.2968, 0.3084, 0.92], ["O", 0.5393, 0.7142, 0.6299], ["Si", 0.8299, 0.0778, 0.8426], ["La", 0.7715, 0.5857, 0.0007], ["O", 0.0566, 0.2366, 0.5159], ["O", 0.1656, 0.6212, 0.4081], ["Si", 0.9865, 0.8976, 0.9144], ["O", 0.6524, 0.2842, 0.4521], ["O", 0.9193, 0.3327, 0.9815], ["O", 0.1459, 0.6493, 0.0717], ["O", 0.2569, 0.3442, 0.1632], ["O", 0.9898, 0.9751, 0.475], ["O", 0.4031, 0.0042, 0.9816], ["O", 0.3452, 0.5029, 0.0257], ["O", 0.4528, 0.4959, 0.305], ["O", 0.288, 0.0967, 0.7972], ["O", 0.3931, 0.7338, 0.4331], ["O", 0.3071, 0.7869, 0.0299], ["O", 0.0761, 0.5252, 0.6133], ["O", 0.7616, 0.185, 0.9139], ["O", 0.5971, 0.7679, 0.3407], ["O", 0.7296, 0.4843, 0.2138], ["O", 0.165, 0.8116, 0.2822], ["La", 0.5864, 0.3181, 0.8207], ["La", 0.3383, 0.7965, 0.6483], ["O", 0.9402, 0.5665, 0.1452], ["O", 0.5201, 0.5109, 0.7518], ["O", 0.5035, 0.1503, 0.8235], ["O", 0.7449, 0.9852, 0.7941], ["La", 0.3308, 0.6325, 0.2122], ["O", 0.1362, 0.0822, 0.3191], ["La", 0.9897, 0.688, 0.7374], ["La", 0.08, 0.0749, 0.6602], ["Si", 0.5486, 0.2175, 0.5354], ["La", 0.5056, 0.825, 0.9829], ["O", 0.1224, 0.2364, 0.7899], ["O", 0.4167, 0.8325, 0.2147], ["O", 0.8755, 0.552, 0.8133], ["O", 0.6358, 0.6955, 0.8521], ["La", 0.069, 0.4299, 0.0797], ["O", 0.1037, 0.8724, 0.0002], ["O", 0.7487, 0.3376, 0.6758], ["Si", 0.1916, 0.5331, 0.5305], ["Si", 0.7948, 0.285, 0.0137], ["O", 0.7698, 0.2307, 0.1487]]}, "run_times": ["r²SCAN and HSE06 on the channel's crystal in our DFT code (8 atoms): 8 s on 16 vCPUs (Intel Xeon).", "melt, quench and vibrations of the glass with PET-MAD, 6 runs (99 atoms): 2,179 to 2,580 s each on 4 vCPUs (AMD EPYC).", "r²SCAN relaxation of the glass in our DFT code, 6 runs (99 atoms): 121 to 336 s each on 16 vCPUs (AMD EPYC, Intel Xeon).", "levels of the glass in our DFT code, once with HSE06 and twice with dielectric-dependent PBE0, 6 runs (99 atoms): 197 to 767 s each on 16 vCPUs (AMD EPYC, Intel Xeon).", "melt and quench of the insulator on the channel with PET-MAD, 10 runs (279 atoms): 674 to 1,968 s each on 16 vCPUs (AMD EPYC, Intel Xeon).", "r²SCAN relaxation of the stack in our DFT code, 10 runs (375 atoms): 196 to 589 s each on 16 vCPUs (AMD EPYC, Intel Xeon)."]}